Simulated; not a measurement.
{"material": "amorphous Si₆₅N₃₅ at 2.564 g/cm³", "nominal_atomic_percent": {"N": 35.0, "Si": 65.0}, "how_its_cells_were_made": "Learned potentials (NEPs) cooled 6 melts of about 99 atoms (starting temperature 3300 to 3500 K) at 5.8 to 24 K/ps, at the stated density. Of several coolings of each, the amorphous one of lowest energy was annealed by the learned potential PET-MAD. The amorphous ones were 6 from NEP89. VASP, in r²SCAN+rVV10 without spin, then relaxed each glass's atoms at 0 K. Springs hindered gas molecules from forming while it was hot. The density is an input. So fast a quench leaves far more dangling bonds than a real film has, and the composition may really crystallise or unmix.", "cells": 6, "density": {"method": "It's an input.", "g_per_cm3": 2.56}, "pressure": {"method": "The static pressure at that density, in r²SCAN+rVV10 by our DFT code.", "known_error": "It was within 1.5 GPa of VASP's in 19 films. It depends on the quench, and isn't a prediction of a deposited film's stress.", "gpa": -2.4}, "thermal_conductivity": {"method": "Calculated by the harmonic theory of Allen and Feldman, in r²SCAN+rVV10 without spin, by our plane-wave PAW DFT code. That relaxed each cell's atoms again at its volume, to 0.003 eV/Å, and found its force constants by perturbation theory, at 500 eV and the k-point (¼, ¼, ¼). They were interpolated to 4×4×4 wavevectors, with the long-ranged forces of the Born charges. Those forces are left out in cells 1, 2, 3, 4 and 6, where the filled and empty levels at that k-point, which may be a defect's, lie within 0.5 eV, and the levels there are smeared by 0.05 eV. A mode's diffusivity sums its couplings to the others by the heat flux, and we gave that sum's delta function a Gaussian's standard deviation of 1.3 to 1.4 meV, which is four spacings of the lower half of the modes. The modes have Bose–Einstein statistics, and the structure is frozen at every temperature. Anharmonicity, the long free paths of sound waves, any electrons' heat and a film's interfaces are left out.", "known_error": "It failed its check, and can read far too low. For 17 films of silicon nitride, silicon and carbon at room temperature, it gave a median 0.7 of the measured value, and 0.4 to 1.0 for eight in ten. It told them apart no better than one constant does. Hydrogenated silicon came out at a third of the measured value, and a bulk diamond-like carbon at under a tenth. Three carbon films read 0.8 to 1.5 at room temperature, and 0.4 to 0.9 at 100 K.", "numerical_tests": "In tests on ten networks' cells, more k-points moved the value at 300 K by 1% or less, and the Born charges' forces by up to 3%. Twice the atoms raised silicon's by 11%. VASP's force constants, with our own sum, agreed within about 1% in one cell.", "cautions": ["Some of these results are doubtful; see the notes after them."], "at_300_k_w_per_m_k": 0.913, "its_standard_error_over_the_cells": 0.02, "by_cell_at_300_k_w_per_m_k": {"1": 0.978, "2": 0.91, "3": 0.848, "4": 0.964, "5": 0.934, "6": 0.845}, "thermal_diffusivity_at_300_k_mm2_per_s": 0.498, "by_temperature_w_per_m_k": {"100 K": 0.439, "150 K": 0.639, "200 K": 0.77, "250 K": 0.855, "300 K": 0.913, "400 K": 0.983, "500 K": 1.02, "600 K": 1.04}, "notes_on_the_results": {"cautions": ["In cell 1, halving or doubling the Gaussian changes the value at 300 K by 11%.", "In every cell, halving or doubling the Gaussian changes the value at 100 K by 12 to 21%."]}}, "minimum_thermal_conductivity": {"method": "Cahill and Pohl's formula, for comparison, with the speeds of sound from Voigt's averages of VASP's r²SCAN+rVV10 elastic constants. For those a learned potential proposed how the ions follow a strain.", "known_error": "For 17 films, the value at 300 K was a median 0.75 of the measured one, and 0.55 to 1.5 for eight in ten. It told them apart no better than one constant does.", "longitudinal_and_transverse_speeds_km_per_s": [8.64, 5.08], "at_300_k_w_per_m_k": 1.3, "at_high_temperature_w_per_m_k": 1.7}, "thermodynamics": {"method": "Our harmonic sums over the same r²SCAN+rVV10 modes of our DFT code, at constant volume.", "known_error": "They weren't checked against measurements. They leave out anharmonicity, expansion, the glass transition and the configurational entropy.", "heat_capacity_j_per_g_k": {"100 K": 0.224, "150 K": 0.387, "200 K": 0.523, "250 K": 0.631, "300 K": 0.715, "400 K": 0.832, "500 K": 0.903, "600 K": 0.949}, "vibrational_entropy_at_300_k_j_per_k_and_mole_of_atoms": 14.3, "zero_point_energy_mev_per_atom": 87.6}, "vibrations": {"method": "Our sums over the same harmonic r²SCAN+rVV10 modes and Allen–Feldman diffusivities of our DFT code, with the cells pooled. A participation ratio is 1 where all atoms share a mode's energy equally.", "known_error": "They weren't checked against measurements. In four cells of various glasses, VASP's wavenumbers agreed within about 5 cm⁻¹ (root mean square). So small a cell describes the lowest band poorly, and overstates a localised mode's participation ratio.", "columns": ["per cent of the modes", "their mean diffusivity in mm²/s", "per cent of the conductivity at 300 K", "their mean participation ratio at Γ", "per cent of the infrared intensity at Γ, by the Born charges of cell 5"], "by_wavenumber_per_cm": {"0 to 100": [2.0, 2.12, 12.5, 0.18, 0.1], "100 to 200": [13.9, 0.723, 29.0, 0.39, 0.7], "200 to 300": [14.5, 0.631, 24.6, 0.5, 1.2], "300 to 400": [16.5, 0.479, 19.0, 0.47, 2.0], "400 to 500": [15.7, 0.275, 9.1, 0.38, 6.2], "500 to 600": [9.2, 0.188, 3.0, 0.27, 7.0], "600 to 700": [5.8, 0.141, 1.2, 0.21, 6.1], "700 to 800": [5.4, 0.058, 0.3, 0.1, 25.4], "800 to 900": [8.7, 0.093, 0.7, 0.15, 26.5], "900 to 1000": [6.3, 0.101, 0.4, 0.13, 20.7], "1000 to 1100": [1.6, 0.043, 0.0, 0.07, 2.9], "1100 to 1200": [0.3, 0.007, 0.0, 0.03, 1.2], "1200 to 1300": [0.1, 0.0, 0.0, 0.02, 0.1]}}, "run_times": ["r²SCAN+rVV10 relaxation, perturbation theory and Allen–Feldman sums in our DFT code, 5 runs (97 to 102 atoms): 551 to 699 s each on 16 vCPUs (AMD EPYC).", "r²SCAN+rVV10 relaxation, perturbation theory with a field and Allen–Feldman sums in our DFT code (102 atoms): 807 s on 16 vCPUs (AMD EPYC)."]}